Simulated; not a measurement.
{"formula": "ZnN4H8Te", "space_group": "P2_1", "property": "surface energy and band edges", "of": {"face": "(0 1 0)", "terminations": ["H (out of NH3), with H at 0.71 Å, N at 0.90 Å, H (out of NH2) at 1.17 Å, N at 1.33 Å, 2 H at 1.56 Å, H at 1.81 Å, NH at 2.49 Å, N at 2.70 Å, H at 3.01 Å, ZnTe at 3.25 Å, 2 H at 3.57 Å, N at 3.95 Å, Zn at 4.11 Å, Te at 4.64 Å, N at 5.38 Å, H at 5.53 Å and NH3 at 5.69 Å beneath it as cut", "H, with NH (out of NH2) at 0.88 Å, H at 1.76 Å, NH2 (out of NH3) at 2.04 Å and H at 2.21 Å beneath it as cut"]}, "method": {"name": "r²SCAN+rVV10 on a slab", "program": "dft"}, "notes": ["The cut isn't flat, but goes round some atoms.", "The cut breaks only hydrogen bonds, 5.9 H···N (1.92 to 2.21 Å) per nm², for the two new faces together.", "The slab's two sides differ, so its energy and stress are their means, and any pair of numbers is in the order of the terminations.", "The slab is bare and stoichiometric. A learned potential (PET-OMat) chose its cut.", "The values leave out spin–orbit coupling.", "The remaining notes are on the crystal's structure and ground state.", "The gap in r²SCAN+rVV10 is typically 20 to 30% too narrow, by our tests."], "caution": "Some of these results are doubtful; see the notes after them.", "structure": {"cell": {"a": 7.144, "b": 11.327, "c": 7.298, "beta": 101.58}, "sites": [["Zn", "2a", 0.063, 0, 0.1004], ["Zn", "2a", 0.4079, 0.4274, 0.6722], ["N", "2a", 0.1104, 0.5709, 0.4259], ["N", "2a", 0.1547, 0.1731, 0.075], ["N", "2a", 0.1618, 0.9413, 0.8679], ["N", "2a", 0.1688, 0.815, 0.8536], ["N", "2a", 0.2438, 0.2834, 0.5627], ["N", "2a", 0.2878, 0.1816, 0.6839], ["N", "2a", 0.3134, 0.5519, 0.4639], ["N", "2a", 0.3301, 0.211, 0.1972], ["H", "2a", 0.0481, 0.2274, 0.1036], ["H", "2a", 0.0691, 0.9731, 0.7516], ["H", "2a", 0.0694, 0.5701, 0.5521], ["H", "2a", 0.0853, 0.6541, 0.3714], ["H", "2a", 0.1022, 0.3022, 0.5527], ["H", "2a", 0.1652, 0.1873, 0.9382], ["H", "2a", 0.268, 0.2628, 0.431], ["H", "2a", 0.2369, 0.7935, 0.7478], ["H", "2a", 0.2503, 0.7845, 0.9755], ["H", "2a", 0.2774, 0.1073, 0.6023], ["H", "2a", 0.294, 0.9767, 0.8685], ["H", "2a", 0.3474, 0.5243, 0.3408], ["H", "2a", 0.3677, 0.2902, 0.146], ["H", "2a", 0.3835, 0.6304, 0.4963], ["H", "2a", 0.4281, 0.1883, 0.7482], ["H", "2a", 0.433, 0.1518, 0.1796], ["Te", "2a", 0.2525, 0.8809, 0.3772], ["Te", "2a", 0.3103, 0.5063, 0.9701]], "relaxed_in": "r²SCAN+rVV10", "starting_structure": "a measured one from the Crystallography Open Database", "slab": {"atoms": 112, "thickness_A": 22.7, "surface_cell": {"a": 7.14, "b": 7.3, "gamma": 101.6}}}, "values": {"mean_surface_energy_J_per_m2": null, "ionisation_energy_eV": null, "electron_affinity_eV": null}, "ground_state": {"method": "r²SCAN+rVV10", "program": "dft", "energy_above_hull_meV_per_atom": 157, "magnetic_order": "none"}, "notes_on_the_results": {"notes": ["As cut, the slab has an electric field inside, from a polar cut or from charge that passes between its sides, and it wasn't relaxed. Another termination of this face needn't have one. Such a field tilts a slab's levels, and makes its energy depend on its thickness. So its figures are unreliable, and none is given as a value.", "The remaining notes are on the crystal's structure and ground state.", "Learned potentials relaxed some other structures of this formula and put them higher, and DFT didn't calculate them, so one may still be lower."], "on_the_method": {"known_error": "None applies, since it gives no value."}}, "run_times": {"this_property": ["The learned potential PET-OMat, first guess at the structure, which DFT may not use (56 atoms): 17 s on 4 vCPUs (Intel Xeon).", "The learned potential PET-OMat, screening and relaxations of candidate slabs, 6 runs: from 6.9 min (at most 128 atoms, 1 face) to 23 min (at most 200 atoms, 6 faces) on 16 vCPUs, summing to 71 min.", "r²SCAN+rVV10 single point, 21 runs: from 7 s (56 atoms, 3×3×3 k-mesh) to 6.9 min (112 atoms, 64 k-points, cell with vacuum) on 16 vCPUs, summing to 32 min.", "r²SCAN+rVV10 relaxation in a fixed cell, 5 runs (6 k-points, cell with vacuum): from 65 s (112 atoms, 12 steps) to 7.1 min (112 atoms, 32 steps) on 16 vCPUs, summing to 18 min.", "r²SCAN+rVV10 single point with band energies, 4 runs: from 10 s (56 atoms, 12 k-points, bands at 1 k-point) to 4.1 min (168 atoms, 12 k-points, bands at 17 k-points, cell with vacuum) on 16 vCPUs (Intel Xeon), summing to 8.2 min.", "HSE06 single point with band energies (56 atoms, 8 k-points, bands at 1 k-point): 47 s on 16 vCPUs (Intel Xeon).", "HSE06 single point (112 atoms, 4 k-points, cell with vacuum): 1.9 min on 16 vCPUs (AMD EPYC).", "Together these used 35 vCPU-hours.", "These runs were for 6 cuts of its faces together."]}}